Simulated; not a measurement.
{"formula": "Fe2VAl", "space_group": "Fm-3m", "property": "surface energy and band edges", "of": {"face": "(1 1 0)", "termination": "Fe2VAl, with Fe2VAl at 2.00 Å beneath it as cut"}, "method": {"name": "r²SCAN on a slab, with HSE06 for the band edges that are marked so", "program": "dft", "known_error": "In our tests on ten faces, ionisation energies were on average 0.4 eV off in HSE06 and 0.8 in r²SCAN, and up to 1.1 and 1.7 too low (MgO), and seven faces' affinities 0.3 and 0.4 eV off on average, and up to 0.9 and 1.2; the surface energy is untested."}, "notes": ["The slab has no spin, so any moment that Fe would take up at the face is left out.", "The band edges given are the crystal's own.", "The surface stress is rough: in our test on one face of a metal, it went from 0.8 to 1.9 N/m with the mesh and the thickness.", "The cut breaks 17.7 Fe–Al (2.45 Å), 17.7 Fe–Fe (2.83 Å), 17.7 Fe–V (2.45 Å) and 17.7 V–Al (2.83 Å) bonds per nm², for the two new faces together.", "The slab is bare and stoichiometric. A learned potential (PET-OMat) chose its cut and starting positions, from which r²SCAN relaxed it, with its middle held. A reconstruction may have been missed.", "The remaining notes are on the crystal's structure and ground state.", "In an intermetallic compound, boride, carbide or silicide of a transition metal, the gap in r²SCAN can be too wide as well as too narrow."], "caution": "Some of these results are doubtful; see the notes after them.", "structure": {"cell": {"a": 5.657}, "sites": [["Fe", "8c", 0.25, 0.25, 0.25], ["V", "4a", 0, 0, 0], ["Al", "4b", 0.5, 0.5, 0.5]], "relaxed_in": "r²SCAN", "starting_structure": "a calculated one from the Materials Project", "slab": {"atoms": 40, "thickness_A": 20.0, "surface_cell": {"a": 4.0, "b": 5.66, "gamma": 90.0}}}, "values": {"surface_energy_J_per_m2": 3.3, "ionisation_energy_eV": 4.8, "electron_affinity_eV": 4.63, "ionisation_energy_hse06_eV": 5.36, "electron_affinity_hse06_eV": 4.19, "work_function_eV": 4.78, "gap_at_face_eV": 0.0, "tensile_surface_stress_averaged_over_directions_N_per_m": 2.7, "outer_atoms_move_out_from_slab_middle_A": {"Fe": -0.1, "V": -0.1, "Al": 0.16}}, "ground_state": {"method": "r²SCAN", "program": "dft", "energy_above_hull_meV_per_atom": 0, "magnetic_order": "none"}, "notes_on_the_results": {"notes": ["The face has states of its own at the Fermi level. Moments or a larger reconstruction could open a gap and lower the energy.", "HSE06 was run on a mesh that is coarse for a slab with no gap, so its band edges are less sure."]}, "run_times": {"this_property": ["The learned potential PET-OMat, first guess at the structure, which DFT may not use (4 atoms): 8 s on 4 vCPUs (Intel Xeon).", "The learned potential PET-OMat, screening and relaxations of candidate slabs, 3 runs (at most 128 atoms): from 22 s (1 face) to 49 s (7 faces) on 16 vCPUs (Intel Xeon), summing to 96 s.", "r²SCAN relaxation in a fixed cell, 4 runs (cell with vacuum): from 43 s (24 atoms, 81 k-points, 3 steps) to 82 s (28 atoms, 63 k-points, 4 steps) on 4 vCPUs (Intel Xeon 6975P-C), summing to 3.8 min.", "r²SCAN relaxation in a fixed cell, 6 runs (cell with vacuum): from 19 s (20 atoms, 36 k-points, 7 steps) to 4.0 min (56 atoms, 54 k-points, 5 steps) on 16 vCPUs (AMD EPYC), summing to 6.4 min.", "r²SCAN relaxation in a fixed cell, 2 runs (40 atoms, cell with vacuum): 6 s (24 k-points, 7 steps) and 6 s (54 k-points, 5 steps) on one H100 GPU.", "r²SCAN single point, 15 runs: from 9 s (4 atoms, 539 k-points) to 5.2 min (40 atoms, 112 k-points, cell with vacuum) on 4 vCPUs, summing to 17 min.", "r²SCAN single point, 10 runs (cell with vacuum): from 18 s (40 atoms, 15 k-points) to 4.9 min (56 atoms, 112 k-points) on 16 vCPUs, summing to 13 min.", "HSE06 single point with band energies (4 atoms, 7×7×7 k-mesh, bands at 2 k-points): 13 s on 16 vCPUs (AMD EPYC).", "r²SCAN single point with band energies (4 atoms, 7×7×7 k-mesh, bands at 1 k-point): 4 s on 4 vCPUs (AMD EPYC).", "HSE06 single point, 4 runs (cell with vacuum): from 4.4 min (20 atoms, 25 k-points) to 79 min (40 atoms, 15 k-points) on 16 vCPUs, summing to 1.9 h.", "HSE06 single point, with its SCF unconverged (20 atoms, 25 k-points, cell with vacuum): 41 s on 16 vCPUs (AMD EPYC).", "Together these used 37 vCPU-hours and 12 s of an H100.", "These runs were for 4 cuts of its faces together."]}}